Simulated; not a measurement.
{"formula": "PdGe", "space_group": "Pnma", "property": "Seebeck coefficient against doping and temperature", "of": {"carriers": "electrons"}, "method": {"name": "Boltzmann equation at a constant relaxation time, on r²SCAN's bands with spin–orbit coupling", "program": "The DFT code and BoltzTraP2 26.3.1", "known_error": "In our tests on six undoped semimetals at 300 K, it had the wrong sign in four, and missed the measured coefficients by 9 to 177 μV/K. In later tests with the DFT code on ScAs and WSi₂, whose bands overlap by over 1 eV, it had the right signs, and missed their small coefficients by up to 7 μV/K. Our only test on a doped crystal whose bands overlap by over 0.1 eV in r²SCAN was Cu₃SbSe₄, which is really a semiconductor, and there it missed measured coefficients by up to 340 μV/K."}, "notes": ["Each mass is that of one parabolic band with as many electrons and the same conductivity or Seebeck coefficient. Those are of the electrons alone, and count the undoped crystal's own among them.", "The values without an axis are for grains of all orientations side by side.", "While one sign of carrier conducts, the coefficient depends on how the relaxation time changes with energy, and not on its length. The second set of values has scattering in proportion to the density of states, which in doped crystals missed measurements by more, nearly always falling short, and sometimes had the wrong sign. Among undoped semimetals it had the measured sign in CoSi, NbP, NbAs, TaAs and ScAs, but on r²SCAN's bands not in Fe₂VAl.", "Doping only moves the Fermi level in the static crystal's bands, which is crude at 10²¹ per cm³. Phonon drag and polarons are left out, and whether the crystal can be so doped or so heated isn't calculated."], "caution": "Some of these results are doubtful; see the notes after them.", "values": {"seebeck_coefficient_microvolt_per_K": null}, "structure": {"cell": {"a": 5.764, "b": 3.572, "c": 6.27}, "sites": [["Pd", "4c", 0.0032, 0.25, 0.191], ["Ge", "4c", 0.1853, 0.25, 0.5786]], "relaxed_in": "r²SCAN", "starting_structure": "a measured one from the Crystallography Open Database"}, "ground_state": {"method": "r²SCAN", "program": "dft", "energy_above_hull_meV_per_atom": 0, "magnetic_order": "none"}, "notes_on_the_results": {"notes": ["The interpolation misses further points by about 17 meV, which is more than our check allows. So the figures are only a guide, and aren't counted as this crystal's values.", "The undoped crystal's own electrons and holes change the coefficient by 10 μV/K or more up to 10²¹ per cm³ at 300 K, up to 10²¹ at 600 K and up to 10²¹ at 900 K, and the second set's often at heavier doping and lower temperature too. Those values hang on the overlap, and on giving electrons and holes the same relaxation time.", "The bands have an overlap of 2.25 eV, against an overlap of 1.99 eV without spin–orbit coupling. A narrow gap or an overlap can change much with the method, and these results with it.", "Within 0.3 eV of their bottom, the conduction bands have minima at a point near k = (0, 0.44, 0.13) (4 valleys). Here k is in the reciprocal axes of the conventional cell. Valleys with a barrier of under 15 meV between them count as one.", "BoltzTraP2 interpolated the bands from 835 k-points that symmetry leaves distinct, and misses further points in and around the overlap by about 17 meV.", "If the real crystal has a gap, even HSE06 may leave it too narrow or closed, since the structure was relaxed without one, which can move the bonds that set it.", "The undoped values hang on the overlap, and the coefficient above all on the assumption that electrons and holes have the same relaxation time. At 600 and 900 K the two sets disagree even in its sign, so the bands alone don't settle it.", "The highest power factor is sought among the dopings of 10¹⁷ to 10²¹ per cm³ that give the coefficient the carriers' own sign, and leave the Fermi level within 0.5 eV of the overlap. At 600 and 900 K it is still rising at one of those limits. At 300, 600 and 900 K its coefficient is under 100 μV/K in size, so the carriers' own conduction of heat would leave a poor thermoelectric."]}, "run_times": {"this_property": ["r²SCAN+SOC single point with band energies, 4 runs (8 atoms, 400 k-points): from 20 s (bands at 69 k-points) to 44 s (bands at 283 k-points) on 16 vCPUs (AMD EPYC), summing to 2.4 min.", "BoltzTraP2, band interpolation and Boltzmann transport (8 atoms, 9 bands, 835 irreducible k-points): 34 s on 4 vCPUs (Intel Xeon).", "BoltzTraP2, band interpolation and search for valleys (8 atoms, 9 bands, 835 irreducible k-points): 30 s on 4 vCPUs (Intel Xeon).", "Together these used 42 vCPU-minutes."]}}